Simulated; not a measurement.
{"formula": "RaBeSiO4", "space_group": "Cm", "property": "relaxed structure and formation energy", "method": {"name": "r²SCAN", "program": "dft", "known_error": "On oxides and halides in our tests, it missed measured formation enthalpies by 0.07 eV per atom and volumes by 1% on average."}, "notes": ["A learned potential took the relaxation's first steps, and DFT finished it. No distortion of lower symmetry was looked for, except any that an order of spins or orbitals brings, so the crystal may be unstable against one.", "The values with spin–orbit coupling rest on a further run, with no atom moved. All the others leave it out.", "The hull is built from a list of measured and predicted phases of these elements, in the same method. Most of those were relaxed by a learned potential and then loosely by DFT, which in a few left the potential's cell as it was.", "A label such as O1 counts that element's sites, in the structure's order.", "The formation energy is relative to bcc Ra, hcp Be, diamond Si and O₂ molecules.", "Our list of phases has no other structure of this formula, so none was compared.", "Nearly all the compounds of Ra from which the hull is built are copies of like elements' compounds, so a missing competing phase is likelier than usual.", "Radium has no stable isotope, so this crystal is radioactive.", "The gap in r²SCAN is typically 20 to 30% too narrow, by our tests."], "structure": {"cell": {"a": 8.992, "b": 5.27, "c": 5.156, "beta": 124.77}, "sites": [["Ra", "2a", 0, 0, 0], ["Be", "2a", 0.2619, 0, 0.7616], ["Si", "2a", 0.5114, 0, 0.5111], ["O", "2a", 0.3502, 0, 0.1369], ["O", "2a", 0.4259, 0, 0.7161], ["O", "4b", 0.1368, 0.2494, 0.5981]], "relaxed_in": "r²SCAN", "before_relaxation": {"source": "a guess, made by putting other elements into another crystal's structure, with its cell estimated from like compounds, by learned potentials and a fit to DFT's volumes", "space_group": "Cm", "cell": {"a": 9.07, "b": 5.357, "c": 5.199, "beta": 124.75}, "sites": [["Ra", "2a", 0, 0, 0], ["Be", "2a", 0.2615, 0, 0.7588], ["Si", "2a", 0.5115, 0, 0.5083], ["O", "2a", 0.3545, 0, 0.1341], ["O", "2a", 0.4203, 0, 0.7023], ["O", "4b", 0.1369, 0.2512, 0.6004]]}}, "values": {"formation_energy_eV_per_atom": -3.14, "energy_above_hull_meV_per_atom": 0, "cohesive_energy_eV_per_atom": 6.18, "band_gap_eV": 4.7, "gap_is_direct": true, "least_direct_gap_eV": 4.7, "density_g_per_cm3": 5.41, "volume_Å3_per_atom": 14.34, "magnetic_order": "none", "formation_energy_with_spin_orbit_eV_per_atom": -3.139, "band_gap_with_spin_orbit_eV": 4.7, "least_direct_gap_with_spin_orbit_eV": 4.7, "dimensions_of_bonding": 3, "is_polar": true, "nearest_neighbours_Å": {"Be–O": 1.62, "Si–O": 1.62, "Ra–O": 2.81}, "neighbours": {"Ra": "11 O at 2.81 to 3.23 Å and 4 Be (2 at 3.17, 1 at 3.22 and 1 at 3.23 Å) [1 more O at 3.49 Å]", "Be": "4 O at 1.62 Å [BeO₄ tetrahedron]", "Si": "4 O at 1.62 Å [SiO₄ tetrahedron]", "O1": "1 Be at 1.62 Å, 1 Si at 1.62 Å and 3 Ra (1 at 2.81 and 2 at 3.22 Å)", "O2": "1 Be at 1.62 Å, 1 Si at 1.62 Å and 2 Ra at 2.90 Å", "O3": "1 Be at 1.62 Å, 1 Si at 1.62 Å and 3 Ra (1 at 2.90, 1 at 3.00 and 1 at 3.23 Å)"}, "shortest_distances_of_other_pairs_Å": {"Be–Si": 3.16, "Ra–Si": 3.61}, "lowest_mixture_of_other_formulas": [{"formula": "RaBe2Si2O7", "space_group": "Pnma", "share_of_atoms": 0.571, "formation_energy_eV_per_atom": -3.141, "structure_is_by_analogy": true}, {"formula": "Ra2SiO4", "space_group": "Pnma", "share_of_atoms": 0.333, "formation_energy_eV_per_atom": -3.162, "structure_is_by_analogy": true}, {"formula": "BeO", "space_group": "P6_3mc", "share_of_atoms": 0.095, "formation_energy_eV_per_atom": -2.978, "structure_is_from": "the Materials Project"}], "energy_above_that_mixture_meV_per_atom": -8}, "notes_on_the_results": {"notes": ["Through its 11 O, Ra shares faces with 3 Be, edges with 8 Ra, 1 Be and 5 Si, and corners with 4 Ra and 1 Si. Through its 4 O, Be shares faces with 3 Ra, an edge with 1 Ra, and corners with 4 Si. Through its 4 O, Si shares edges with 5 Ra, and corners with 1 Ra and 4 Be.", "The relaxed crystal is itself among the listed phases, one built by analogy with a form of BaBeSiO₄.", "No moments survive from a start with parallel spins.", "The band gap is direct, at Γ."]}, "run_times": {"relaxation_and_ground_state": ["The learned potential PET-MAD, first guess at the structure, which DFT may not use (7 atoms): 12 s on 4 vCPUs (AMD EPYC).", "r²SCAN single point, 3 runs (7 atoms): from 10 s (4×4×4 k-mesh) to 29 s (96 k-points, spin-polarised) on 4 vCPUs (Intel Xeon), summing to 64 s.", "r²SCAN relaxation (7 atoms, 96 k-points, 7 steps): 52 s on 4 vCPUs (Intel Xeon).", "r²SCAN single point with band energies, 3 runs (7 atoms, 105 k-points): from 9 s (bands at 15 k-points) to 26 s (bands at 150 k-points) on 4 vCPUs (Intel Xeon), summing to 45 s.", "r²SCAN+SOC single point with band energies (7 atoms, 4×4×4 k-mesh, bands at 12 k-points): 36 s on 4 vCPUs (Intel Xeon).", "Together these used 14 vCPU-minutes."]}}